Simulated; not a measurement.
{"formula": "Ba2Sn0.389Zr0.611O4", "space_group": "I4/mmm", "property": "random alloy", "of": {"alloy": "Ba2Sn1-xZrxO4", "x": 0.611}, "method": {"name": "r²SCAN on a special quasirandom cell of 126 atoms, at 0 K and without the entropy of mixing; the gap is HSE06's without spin–orbit coupling, self-consistent on one k-point, plus what a dense mesh adds in the end members, and with degenerate band edges averaged", "program": "The DFT code, and icet 4.0 for the arrangement", "known_error": "In our tests on crystals other than halides to which it gave 4 to 6 eV, HSE06 missed 14 measured band gaps by 0.4 eV on average, nearly always too narrow, and 28 edges of absorption by as much, either way; in 15 alloys, mostly of tetrahedral semiconductors, its bowing was 0.2 eV off on average."}, "notes": ["In our tests two codes' mixing energies differed by up to 1.3 meV per atom, which here would be 0.04 eV in the interaction parameter.", "The distances are means over each shared site's 6 nearest atoms.", "Coordinates of k are in the reciprocal axes of the conventional cell."], "caution": "Some of these results are doubtful; see the notes after them.", "values": {"band_gap_eV": 4.97, "band_gap_with_spin_orbit_eV": 4.97, "gap_type": "indirect", "valence_top_at": "near k = (0.32, 0, 0)", "conduction_bottom_at": "zone-boundary point k = (0, 0, 1)", "least_direct_gap_eV": 5.21, "gaps_to_the_conduction_edge_at_other_points_eV": {"Γ": 5.29}, "bowing_at_this_x_eV": -0.89, "end_members_gaps_in_this_structure_eV": {"Ba2SnO4": 4.37, "Ba2ZrO4": 4.61}, "mixing_energy_meV_per_atom": -3.5, "interaction_parameter_eV_per_shared_site": -0.104, "formation_energy_eV_per_atom": -3.085, "density_g_per_cm3": 6.25, "volume_Å3_per_atom": 16.73, "volume_above_vegards_law_percent": -0.1, "mean_nearest_neighbour_distances_Å": {"Sn–O": 2.08, "Zr–O": 2.1}}, "structure": {"cell": {"a": 4.176, "c": 13.431}, "sites": [["Ba", "4e", 0, 0, 0.3529], [{"Sn": 0.389, "Zr": 0.611}, "2a", 0, 0, 0], ["O", "4c", 0, 0.5, 0], ["O", "4e", 0, 0, 0.1565]], "relaxed_in": "r²SCAN", "starting_structure": "one between the relaxed Ba2SnO4 and Ba2ZrO4, both begun in the structure of Ba2SnO4, which is a measured one from the Crystallography Open Database"}, "ground_state": {"method": "r²SCAN", "program": "dft", "energy_above_hull_meV_per_atom": 2}, "notes_on_the_results": {"notes": ["The gap lies 0.2 eV above the line between the end members', and may be too wide by about as much, since so small a cell lacks the larger clusters that would narrow it. The bowing is in the same doubt.", "The bowing is of the gap from near k = (0.32, 0, 0) to zone-boundary point k = (0, 0, 1), which is 4.94 eV in Ba2SnO4 and 4.64 in Ba2ZrO4.", "Among measured and predicted phases the hull is of Ba4ZrSnO8 (Cmmm) and Ba2ZrO4 (I4/mmm), and lies 6 meV per atom below the end members in this structure, from which the mixing energy is taken.", "The structure is the supercell's average, in Ba2SnO4's symmetry, and the atoms lie up to 0.03 Å from its sites. A learned potential took the relaxation's first steps, and DFT finished it.", "The formation energy is relative to bcc Ba, grey Sn, ω-Zr (lower in r²SCAN than its usual form) and O₂ molecules."]}, "run_times": {"this_property": ["r²SCAN single point, 7 runs (7 atoms): from 2 s (75 k-points) to 14 s (144 k-points) on 4 vCPUs, summing to 59 s.", "r²SCAN relaxation, 2 runs (7 atoms, 72 k-points): 8 s (4 steps) and 9 s (5 steps) on 4 vCPUs.", "r²SCAN relaxation (126 atoms, 2×2×2 k-mesh, 6 steps): 2.2 min on 16 vCPUs (AMD EPYC).", "r²SCAN single point with band energies, 8 runs (7 atoms): from 4 s (72 k-points, bands at 10 k-points) to 11 s (72 k-points, bands at 54 k-points) on 4 vCPUs, summing to 54 s.", "r²SCAN single point with band energies (126 atoms, 1 k-point, bands at 8 k-points): 86 s on 16 vCPUs (AMD EPYC).", "r²SCAN+SOC single point with band energies, 3 runs (7 atoms): from 7 s (75 k-points, bands at 9 k-points) to 11 s (18 k-points, bands at 4 k-points) on 4 vCPUs, summing to 29 s.", "The learned potential PET-MAD, first guess at the structure, which DFT may not use (7 atoms): 10 s on 4 vCPUs (Intel Xeon).", "The learned potential PET-MAD, relaxations of the shaken end members, with the choice of their supercell (126 atoms): 41 s on 4 vCPUs (Intel Xeon).", "HSE06 single point with band energies, 4 runs (7 atoms, bands at 4 k-points): from 11 s (75 k-points) to 20 s (18 k-points) on 16 vCPUs (AMD EPYC), summing to 58 s.", "icet and the learned potential PET-MAD, search for a special quasirandom structure, and its relaxation to start DFT from (126 atoms): 42 s on 4 vCPUs (Intel Xeon).", "HSE06 single point with unfolded bands (126 atoms, 1 k-point, bands at 4 k-points): 39 min on 32 vCPUs (AMD EPYC).", "Together these used 22 vCPU-hours.", "Of these, the runs added for a random alloy's supercell (methods run: r²SCAN, a learned potential, HSE06, r²SCAN+SOC) used 22 vCPU-hours.", "A calculation may also rest on runs that weren't added for it.", "Its runs, timed or not, include those on its pure end members."]}}